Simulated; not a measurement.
{"formula": "V2MoSi6", "space_group": "C222", "property": "orbital make-up of the electronic states", "method": {"name": "r²SCAN, with Löwdin's projections of the states", "program": "our DFT code", "known_error": "In our tests on 61 crystals, our DFT code and VASP agreed within 0.05 eV on a centre and 1 point on a share nine times in ten, but another choice of orbitals often changes a share by 10 to 60% of itself, and typically moves a centre by 0.1 eV, or by 0.3 for an early metal's d and 0.7 for a metal's p."}, "notes": ["Our DFT code projects the states on free atoms' orbitals, made orthogonal by Löwdin's method, and our own script averages over energy, so counts and shares are approximate.", "A shell's centre is the mean energy of the middle 80% of its filled states, over all its element's atoms, and its marks are the means around their 10% and 90% points. Its count includes its share of the bonds, so a formally empty shell has one too.", "Energies are from the Fermi level, and states are counted down to −17 eV. A shell may have gaps between its marks, so its centre is a mean and needn't be a level. Weight in a distant band can pull a mark far out, and the centre too.", "Densities of states are of both spins, and are converged to about 5%, except beside narrow peaks and in dips. Those at the Fermi level are averaged over about 0.1 eV, so beside a steep edge they take in its tail.", "The rest of the states lies in shells that aren't named, such as most elements' outer s, or in no orbital, as between the atoms. Most metals' empty p shells aren't projected on, so their neighbours' counts and shares take in part of that weight."], "caution": "The crystal's structure or ground state is in some doubt; see the notes after the results.", "values": {"filled_shells": {"V 3d": {"electrons_per_atom": 4.2, "centre_eV": -2.06, "lower_mark_eV": -5.7, "upper_mark_eV": -0.3}, "Mo 4d": {"electrons_per_atom": 5.7, "centre_eV": -3.24, "lower_mark_eV": -7.4, "upper_mark_eV": -0.9}, "Si 3p": {"electrons_per_atom": 2.7, "centre_eV": -4.85, "lower_mark_eV": -10.2, "upper_mark_eV": -1.8}}, "states_at_the_fermi_level_per_eV_per_atom": 0.39, "mean_states_per_eV_per_atom_in_ranges_from_the_fermi_level": {"−1.5 to 0 eV": 0.39, "−0.3 to 0 eV": 0.52, "0 to 0.3 eV": 0.34, "0 to 1.5 eV": 0.25}, "shares_at_the_fermi_level_percent": {"V 3d": 65, "Mo 4d": 16, "Si 3p": 12, "the rest": 7}, "states_at_the_fermi_level_per_eV_per_atom_of_its_element": {"V 3d": 1.12, "Mo 4d": 0.56, "Si 3p": 0.071}}, "structure": {"cell": {"a": 4.573, "b": 7.904, "c": 6.371}, "sites": [["V", "4k", 0.25, 0.25, 0.6668], ["Mo", "2a", 0, 0, 0], ["Si", "4g", 0, 0.336, 0], ["Si", "8l", 0.24, 0.4176, 0.3375]], "relaxed_in": "r²SCAN", "starting_structure": "a calculated one, made by putting other elements into a structure from the Materials Project or the Crystallography Open Database and relaxing it with the learned potential PET-OMat"}, "ground_state": {"method": "r²SCAN", "program": "our DFT code", "energy_above_hull_meV_per_atom": 12, "magnetic_order": "antiferromagnetic", "kind_of_order_is_decided_in_this_method": false}, "notes_on_the_results": {"notes": ["Within 1.5 eV of the Fermi level the density of states, per eV and atom and averaged over about 0.1 eV, is highest (0.77) at the upper end of that range. Within 1.5 eV of the Fermi level it is lowest (0.011) at +0.95 eV.", "The remaining notes are on the crystal's structure and ground state.", "The magnetic order is undecided, since the lowest states are too close to rank with confidence. Only some starts reach its moments, and DFT often gives such a metal moments that the real one lacks, so this one's may not be real."]}, "run_times": {"this_property": ["Our DFT code, r²SCAN single point with density of states (18 atoms, 240 k-points, 1,386-point k-mesh for the density of states, spin-polarised): 84 s on 16 vCPUs (AMD EPYC)."]}}